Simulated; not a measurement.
{"formula": "YSc2In9", "space_group": "P4/mmm", "property": "Bader charges", "method": {"name": "r²SCAN, with Bader's analysis of the density", "program": "our DFT code", "known_error": "In our tests on over 100 crystals, our DFT code's and VASP's mean charges of an element differed by 0.01 e in the median, and by about 0.3 e at most, in perchlorates, where our DFT code's match a calculation with all the electrons."}, "notes": ["Sites are numbered by element in the order of the structure's list, and are given only where an element's atoms differ by 0.05 e or more.", "A Bader charge is not an oxidation state: in a salt it's usually smaller, and in an alloy it also counts how the atoms share the space.", "Our own script averages the atoms' charges, and gives any maximum of the density on a bond between two like atoms of a non-metal or metalloid to those atoms.", "Electrons between the atoms, as in an electride, count as an atom's unless the density has a maximum there."], "values": {"mean_charges_e": {"Y": 1.46, "Sc": 1.38, "In": -0.47}, "charges_of_unlike_sites_e": {"In1": -0.51, "In2": -0.47, "In3": -0.45, "In4": -0.47}, "mean_basin_volumes_Å3": {"Y": 17.1, "Sc": 13.4, "In": 26.2}}, "structure": {"cell": {"a": 4.534, "c": 13.617}, "sites": [["Y", "1a", 0, 0, 0], ["Sc", "2g", 0, 0, 0.3368], ["In", "1c", 0.5, 0.5, 0], ["In", "2e", 0, 0.5, 0.5], ["In", "2h", 0.5, 0.5, 0.3356], ["In", "4i", 0, 0.5, 0.1734]], "relaxed_in": "r²SCAN", "starting_structure": "a calculated one from the Alexandria database"}, "ground_state": {"method": "r²SCAN", "program": "our DFT code", "energy_above_hull_meV_per_atom": 2, "magnetic_order": "none"}, "run_times": {"this_property": ["Our DFT code, r²SCAN single point with Bader charges (12 atoms, 324 k-points): 31 s on 4 vCPUs (AMD EPYC)."]}}